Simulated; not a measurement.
{"formula": "Ag4Cu6F19", "space_group": "I23", "property": "refractive index and optical absorption", "method": {"name": "r²SCAN by independent particles, moved to HSE06's gap, without excitons, local fields, phonons or spin–orbit coupling", "program": "dft", "known_error": "We have no test on magnets, and in our tests on 54 other crystals with direct gaps over 1.2 eV, it missed the refractive index measured below the gap by 3% on average."}, "notes": ["HSE06 can hold up moments and open a false gap in a compound of more than divalent copper that is really a metal.", "The onsets share the error of HSE06's gap. In our tests on 44 magnetic insulators of 3d metals, HSE06 missed the measured gap, mostly an edge of absorption, by 0.7 eV on average, and was usually too wide.", "The remaining notes are on the crystal's structure and ground state.", "r²SCAN can choose the wrong magnetic order, or give one to a crystal that really has none."], "caution": "Some of these results are doubtful; see the notes after them.", "structure": {"cell": {"a": 9.133}, "sites": [["Ag", "8c", 0.1464, 0.1464, 0.1464], ["Cu", "12e", 0.1673, 0.5, 0], ["F", "2a", 0, 0, 0], ["F", "12d", 0.3597, 0, 0], ["F", "24f", 0.0042, 0.2948, 0.3267]], "relaxed_in": "r²SCAN", "starting_structure": "a calculated one from the Alexandria database"}, "values": {"refractive_index_at_long_wavelengths": 2.63, "electronic_permittivity": 6.9, "refractive_index_at_589_nm": 1.36, "abbe_number": null, "onset_of_direct_absorption_at_1_per_μm_eV": 0.8, "onset_above_band_gap_eV": 0.01, "onset_of_direct_absorption_at_10_per_μm_eV": 0.82, "direct_absorption_at_589_nm_per_μm": 27, "efficiency_of_an_ideal_solar_cell_0.5_μm_thick_by_direct_absorption_percent": 23.3}, "ground_state": {"method": "r²SCAN", "program": "dft", "energy_above_hull_meV_per_atom": 42, "magnetic_order": "antiferromagnetic"}, "notes_on_the_results": {"notes": ["Every transition is moved up by 0.61 eV, which makes the least direct gap 0.80 eV, as in HSE06. That is also its band gap, to within 0.02 eV.", "The transition across r²SCAN's least direct gap is weak: its Kane energy 2|p|²/m is 0.01 eV, as a mean over polarisations. Several states lie at each end, and the Kane energy is summed over those at one end. No transition at that point up to 3.0 eV higher has a mean Kane energy of 1 eV. But absorption is strong just above that gap, so the transition across the least direct gap doesn't describe the edge.", "Up to 8 eV, the mean ε₂, smoothed by 0.1 eV, has 8 peaks, of which the lowest in energy and the most prominent are 11 at 0.9 eV, 4.8 at 1.7 eV, 2.2 at 2.9 eV and 2.1 at 4.1 eV.", "Light of 589 nm lies above the direct gap, so the index there is the real part of a complex one, which we haven't tested and which can change fast with the wavelength. The index doesn't rise from 656 nm to 486, where it is 2.04 and 1.16, so it has no Abbe number.", "Sunlight (AM1.5G) offers 55.0 mA/cm² above the band gap of 0.79 eV, of which a film 500 nm thick on a mirror, with no reflection at its front, absorbs 49.9. With only the radiative loss of a perfect absorber with that gap, a film's efficiency would be 23.3%. That is as uncertain as the absorption near the edge.", "The shift exceeds the gap that it corrects, so the strength of the absorption near the edge is uncertain. Where that absorption is strong, the index is uncertain too, even at long wavelengths. In a magnet one shift for all transitions is crude, and those within an ion's own shell, which colour many such crystals, are missing.", "The remaining notes are on the crystal's structure and ground state.", "Without a U, the gap in r²SCAN of a compound with moments on an open d shell can be several times too narrow."]}, "run_times": {"this_property": ["HSE06 single point, 2 runs (58 atoms, 2×2×2 k-mesh, spin-polarised): 42 to 47 s each on 32 vCPUs (Intel Xeon).", "PBEsol+U single point, 2 runs (58 atoms, 4 k-points, spin-polarised): 11 to 18 s each on 4 vCPUs (Intel Xeon).", "PBEsol+U search for the lowest filling of the orbitals (58 atoms, 4 k-points, spin-polarised, light settings): 2.5 min on 16 vCPUs (Intel Xeon).", "HSE06 single point with band energies (58 atoms, 2×2×2 k-mesh, bands at 3 k-points, spin-polarised): 2.6 min on 32 vCPUs (Intel Xeon).", "r²SCAN single point with independent-particle optics (58 atoms, 128 k-points, 489 bands, k·p interpolation between the k-points, spin-polarised): 7.3 min on 16 vCPUs (Intel Xeon).", "r²SCAN single point with independent-particle optics (58 atoms, 128 k-points, 1 k-point for the optics, 66 empty bands, spin-polarised): 2.9 min on 16 vCPUs (Intel Xeon).", "Together these used 5.6 vCPU-hours."]}}